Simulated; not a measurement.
{"formula": "MgCuSn2P4", "space_group": "I-4", "property": "optical response and colour of a metal", "method": {"name": "r²SCAN", "program": "dft", "known_error": "In our tests on 21 metals, its reflectance near 633 nm missed the measured one by 4 percentage points in the median, but by 19 to 28 in copper, TiN and AuAl₂, and in an earlier test by 38 in VN."}, "notes": ["The spectrum is that of independent particles, without local fields or spin–orbit coupling. The free electrons' damping isn't calculated, but taken as 0.1 eV. The transitions between bands are smeared by 0.1 eV, and their lifetimes, which would smooth peaks and dips, are left out.", "A reflectance is a flat surface's at normal incidence, and the colour is that of its mirror reflection in daylight. They and ε are means over polarisations. The film is free-standing and has that mean ε, and the sunlight is AM1.5G. The sphere is far smaller than the wavelength, and a value for a range is a mean over photon energy.", "The lowest plasmon is taken as the first energy at which ε₁ rises through zero with an ε₂ under 2, or under 5 if that zero is sharp. The strongest peak of energy loss can lie far higher. Over 8 eV ε₁ often grazes zero, so the plasmon can be many eV wide, and another zero could have counted. Its energy hasn't been tested against measurement.", "The remaining notes are on the crystal's structure and ground state.", "r²SCAN puts grey tin, the reference for Sn, about 0.1 eV per atom too far below white tin, the metal (against the real difference in Mehl et al., arXiv:2010.07168). So a metal's formation energy can be about 0.1 eV too high for each Sn atom, as our fit to measured intermetallics also finds, with a wide scatter. That changes its energy above the hull only where elemental Sn is a competing phase."], "structure": {"cell": {"a": 5.692, "c": 11.374}, "sites": [["Mg", "2a", 0, 0, 0], ["Cu", "2c", 0, 0.5, 0.25], ["Sn", "2b", 0, 0, 0.5], ["Sn", "2d", 0, 0.5, 0.75], ["P", "8g", 0.2311, 0.269, 0.1333]], "relaxed_in": "r²SCAN", "starting_structure": "a calculated one from the Open Quantum Materials Database"}, "values": {"unscreened_plasma_energy_of_free_electrons_eV": 3.09, "least_unscreened_plasma_energy_over_polarisations_eV": 2.97, "polarisation_of_plasmon_and_onset": "none, as they are those of the mean ε", "lowest_plasmon_eV": 16.0, "interband_onset_eV": null, "reflectance_percent": {"450 nm": 32, "550 nm": 34, "633 nm": 28, "650 nm": 26}, "permittivity_at_633_nm": {"ε1": 10, "ε2": 1.7}, "interband_ε2": {"0.5 eV": 12, "0.75 eV": 10, "1 eV": 4.9, "1.25 eV": 2.6, "1.5 eV": 0.96, "2 eV": 2.1, "3 eV": 7.3, "5 eV": 12}, "colour_CIELAB": {"L*": 64, "a*": -4, "b*": 0, "C*": 4}, "sunlight_absorbed_by_an_opaque_piece_percent": 66, "daylight_through_a_10_nm_film_percent": 50, "width_of_hyperbolic_range_eV": 0.0, "absorption_of_a_small_sphere_in_water_um2_per_um3": {"400 to 700 nm": 7.5, "700 to 1350 nm": 11}, "mean_interband_ε2_from_800_to_2500_nm": 6.0}, "ground_state": {"method": "r²SCAN", "program": "dft", "energy_above_hull_meV_per_atom": 90, "magnetic_order": "none"}, "notes_on_the_results": {"notes": ["The free electrons' plasma energy is 3.09 eV (3.1 across c and 3.0 along c). The mean ε₁ first rises through zero at 1.26 eV, but with an ε₂ of 3.0 that is too damped to count as a plasmon. With such a loss a zero counts only if its width is under a fifth of its energy, and this one's width is 0.42 eV. The lowest zero that is sharp, or has little loss, is the plasmon at 16.00 eV.", "Up to 8 eV, the mean ε₂ of the transitions between bands has a local peak of 13 at 4.5 eV. It is already over 1 at 0.3 eV, the lowest energy that is looked at, so no onset is given. But it falls under 1 higher up. Counting only energies below 5 eV, it stays there longest from 1.47 eV, and that stretch ends at 1.80 eV. A clear window, in which it stays under 1 just above the plasmon, is looked for only where the plasmon lies under 5 eV.", "Between 0.5 and 5 eV, a small sphere of it in water absorbs with its most prominent peak at 1.14 eV, where its cross-section for each volume is 24 μm² per μm³ and ε is −1.8 + 4.1i for the polarisation that absorbs most. By 5 eV that cross-section has risen further, to 39. The sphere's plasmon needs ε₁ near −3.5 and a small ε₂."]}, "run_times": {"this_property": ["r²SCAN single point with independent-particle optics (8 atoms, 432 k-points, 91 bands, k·p interpolation between the k-points): 2.9 min on 4 vCPUs (Intel Xeon)."]}}